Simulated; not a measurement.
{"formula": "La3IrS2", "space_group": "I4/mmm", "property": "orbital make-up of the electronic states", "method": {"name": "r²SCAN+rVV10, with Löwdin's projections of the states", "program": "our DFT code", "known_error": "In our tests on 61 crystals, our DFT code and VASP agreed within 0.05 eV on a centre and 1 point on a share nine times in ten, but another choice of orbitals often changes a share by 10 to 60% of itself, and typically moves a centre by 0.1 eV, or by 0.3 for an early metal's d and 0.7 for a metal's p."}, "notes": ["Our DFT code projects the states on free atoms' orbitals, made orthogonal by Löwdin's method, and our own script averages over energy, so counts and shares are approximate.", "A shell's centre is the mean energy of the middle 80% of its filled states, over all its element's atoms, and its marks are the means around their 10% and 90% points. Its count includes its share of the bonds, so a formally empty shell has one too.", "Energies are from the Fermi level, and states are counted down to −12 eV, or −17 for La 5d and S 3p. A shell may have gaps between its marks, so its centre is a mean and needn't be a level. Weight in a distant band can pull a mark far out, and the centre too.", "Densities of states are of both spins, and are converged to about 5%, except beside narrow peaks and in dips. Those at the Fermi level are averaged over about 0.1 eV, so beside a steep edge they take in its tail.", "The rest of the states lies in shells that aren't named, such as most elements' outer s, or in no orbital, as between the atoms. Most metals' empty p shells aren't projected on, so their neighbours' counts and shares take in part of that weight.", "The d shell of La is wide enough to take in part of the neighbours' states, so its weight in the filled states and at the Fermi level can be too high.", "The f shell of La is empty in the free atom, so its count is mixed in from other states, and its weight in the filled states and at the Fermi level depends much on the projection.", "These states are calculated without spin–orbit coupling, which would split Ir 5d."], "values": {"filled_shells": {"La 5d": {"electrons_per_atom": 2.0, "centre_eV": -3.27, "lower_mark_eV": null, "upper_mark_eV": -0.3}, "La 4f": {"electrons_per_atom": 0.2, "centre_eV": -2.64, "lower_mark_eV": -4.4, "upper_mark_eV": -0.3}, "Ir 5d": {"electrons_per_atom": 8.0, "centre_eV": -2.73, "lower_mark_eV": -3.4, "upper_mark_eV": -1.9}, "S 3p": {"electrons_per_atom": 4.6, "centre_eV": -4.49, "lower_mark_eV": -5.2, "upper_mark_eV": -3.6}}, "states_at_the_fermi_level_per_eV_per_atom": 0.6, "mean_states_per_eV_per_atom_in_ranges_from_the_fermi_level": {"−1.5 to 0 eV": 0.22, "−0.3 to 0 eV": 0.46, "0 to 0.3 eV": 0.78, "0 to 1.5 eV": 0.88}, "shares_at_the_fermi_level_percent": {"La 5d": 71, "La 4f": 9, "Ir 5d": 5, "S 3p": 3, "the rest": 12}, "states_at_the_fermi_level_per_eV_per_atom_of_its_element": {"La 5d": 0.85, "La 4f": 0.11, "Ir 5d": 0.19, "S 3p": 0.052}}, "structure": {"cell": {"a": 4.216, "c": 17.501}, "sites": [["La", "2a", 0, 0, 0], ["La", "4e", 0, 0, 0.3412], ["Ir", "2b", 0, 0, 0.5], ["S", "4e", 0, 0, 0.1709]], "relaxed_in": "r²SCAN+rVV10", "starting_structure": "a calculated one from the Alexandria database"}, "ground_state": {"method": "r²SCAN+rVV10", "program": "our DFT code", "energy_above_hull_meV_per_atom": 30, "magnetic_order": "none"}, "notes_on_the_results": {"notes": ["Part of La 5d lies far down, among the s bands, which pull its lower mark down to −7.6 eV, so that isn't given as a value.", "Within 1.5 eV of the Fermi level the density of states, per eV and atom and averaged over about 0.1 eV, is highest (1.76) at the upper end of that range. Unaveraged, it is under 0.002, as in a gap or a very light band, from about −1.48 to −1.28 eV."]}, "run_times": {"this_property": ["Our DFT code, r²SCAN+rVV10 single point with density of states (6 atoms, 9×9×9 k-mesh, 16×16×16 k-mesh for the density of states): 23 s on 16 vCPUs (AMD EPYC)."]}}